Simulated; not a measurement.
{"formula": "FeS2", "space_group": "Pa-3", "property": "the electronic and static permittivities, Born charges and optical vibrations at Γ", "method": {"name": "the dielectric response, starting from the crystal as relaxed in RPBE", "program": "our DFT code", "run_in": "RPBE", "as_run": ["Our DFT code calculated the response to a field and the vibrations at Γ by perturbation theory in RPBE, for the relaxed crystal."], "by_quantity": ["birefringence: RPBE, of the electrons alone, at long wavelengths; in size", "refractive index: RPBE, of the electrons alone, at long wavelengths"], "in_general": "Perturbation theory gives the electronic permittivity and, except in most magnets, the Born charges. Where it can't take the ground state's functional, another stands in. Harmonic vibrations give the ions' part. Against measurements, r²SCAN's electronic permittivity was typically 5% off (HSE06's 2%), at worst 31% high or 66% low, and the top frequency 3%. Across 120 crystals, r²SCAN's static permittivity was typically 4% off below 20, and 21% above. Our DFT code gives the electrons' response and force constants. A repeat uses VASP. Our own scripts take slopes where runs give only forces or Berry phases, impose symmetry and sum rules, find the modes, and apply Gonze and Lee's formulas.", "caveats": ["In our tests r²SCAN's ε∞ was 7% above measurement in GaAs, but 29% in Cu₂O, whose band edge has d states."]}, "notes": ["Our DFT code calculated the response to a field and the vibrations at Γ by perturbation theory in RPBE, for the relaxed crystal."], "caution": "Some of these results are doubtful; see the notes after them.", "values": {"electronic_permittivity": 20.4, "static_permittivity": 26.7, "refractive_index": 4.517, "birefringence": 0, "lowest_optical_vibration_at_Γ_in_cm⁻¹": 207, "highest_vibration_at_Γ_without_the_longitudinal_shift_in_cm⁻¹": 410, "highest_vibration_at_Γ_with_the_longitudinal_shift_in_cm⁻¹": 425}, "structure": {"cell": {"a": 5.447}, "sites": [["Fe", "4a", 0, 0, 0], ["S", "8c", 0.3832, 0.3832, 0.3832]], "relaxed_in": "RPBE", "starting_structure": "a measured one from the Crystallography Open Database"}, "notes_on_the_results": {"notes": ["Electronic permittivity ε∞, with the ions held: 20.40. Well below the gap and above the vibrations, the mean gives a refractive index of 4.517. In RPBE, whose gaps are usually too narrow, the least direct gap is only 0.51 eV, so the index and the figures that follow from it may be too large. In our tests r²SCAN's ε∞ was 7% above measurement in GaAs, but 29% in Cu₂O, whose band edge has d states.", "Born charges in e, as means over directions: Fe −4.54 (principal values −5.09, −4.26 and −4.26), S +2.27.", "Static permittivity, with the ions free and the cell held: 26.7. Of the 6.34 that the ions add to the mean, 5.06 comes from the vibration at 376 cm⁻¹ (kinetic energy 54% Fe and 46% S) and 0.52 from that at 358 cm⁻¹ (83% S and 17% Fe). The lowest vibration that adds 0.1 or more is at 208 cm⁻¹ (64% Fe and 36% S), and adds 0.17. The polar vibrations' mean frequency, weighted by what each adds and taken over inverse squares, is 356 cm⁻¹.", "Optical vibrations at Γ, without the longitudinal shift, in cm⁻¹: 207, 208* (×3), 232 (×2), 273* (×3), 320, 324 (×2), 327* (×3), 330 (×3), 347 (×2), 356, 358* (×3), 368 (×3), 376* (×3), 410 (×3). Those marked * are infrared-active. The lowest one's kinetic energy is 70% Fe and 30% S, and the highest one's 100% S. With the field that a long polar wave brings, the highest frequency in any direction is 425 cm⁻¹, and that vibration's kinetic energy is 54% Fe and 46% S."], "on_the_method": {"caveats": ["In RPBE, whose gaps are usually too narrow, the least direct gap is only 0.51 eV, so the index and the figures that follow from it may be too large."]}}, "run_times": {"this_calculation": ["Our DFT code, RPBE DFPT Γ-point phonons, permittivity and Born charges with their ground state (12 atoms, 250 k-points, 360-point k-mesh for the field's response in a reduced basis, 768-point k-mesh for the sum of the electric susceptibility): 4.0 min on 16 vCPUs (Intel Xeon)."]}}